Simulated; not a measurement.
{"material": "amorphous Si₀.₈Hf₀.₂O₂ on Si", "family": "amorphous insulators on silicon, germanium and other cubic channels", "design": {"channel": "Si", "host": "Si", "guest": "Hf", "share": 0.2, "nitrogen": 0}, "what": "one cell of amorphous Si₀.₈Hf₀.₂O₂", "formula": "Hf7O70Si28", "method": "Quenched from the melt with the learned potential PET-MAD, which also gave the vibrations, and relaxed with its cell in r²SCAN (our DFT code). The gap with vibrations is from one snapshot, so its difference from the gap at rest is noisy. A gap is at Γ. It passes over one filled level for every 20 anions, and up to as many empty ones that are spread over fewer than ten atoms. The optical permittivity is from r²SCAN in VASP.", "check_against_measurements": {"summary": "This method failed its check, against internal photoemission from one group on 12 channels and photoemission from seven groups on silicon. Between channels, a change in the insulator's conduction edge over the channel's valence edge was 0.68 eV off (root mean square), where 0.5 was allowed and predicting no change gives 0.70. A change of insulator was 0.69 eV off for electrons, against 0.64, and 0.87 for holes, against 0.92. Without silica, both were about twice as far off as predicting no change. Against internal photoemission, the conduction edges of insulators other than silica lay 0.5 eV too low on silicon, on average, and 0.5 eV too high on germanium. Barriers for holes were 0.7 eV too high on average, and Al₂O₃'s and HfO₂'s on silicon 0.9 to 2.3 eV too high. Nine of the alloy channels weren't compared, SiGe among them. The channel's gap, which the barrier for electrons subtracts, is unchecked, as are the density, the permittivity and the bonds.", "properties": {}}, "caveats": ["By our own rule, a cell is partly crystallised if its cations' strongest Bragg peak is over half a perfect crystal's. Glassy ones have 0.15 to 0.4 of it, and some lie between.", "The hybrid's gaps of these glasses can miss those of real films by about 2 eV either way. Silica's is 9.9 eV against a measured 8.9 (Afanas'ev and Stesmans, 2000)."], "quench_ps": 13.8, "partly_crystallised": false, "density_g_cm3": 3.177, "optical_permittivity_zz": 2.254, "gap_ev": {"r2scan": 5.958, "hse06": 7.127, "dielectric_dependent_pbe0": 9.738, "dielectric_dependent_pbe0_with_vibrations": 9.337}, "cations": {"Hf": {"anions_around": 5.571, "median_bond_angstrom": 2.011}, "Si": {"anions_around": 4.0, "median_bond_angstrom": 1.617}}, "largest_force_left_ev_angstrom": 0.031, "structure_from_learned_potential": {"lattice_angstrom": [[11.772, 0.0, 0.0], [0.0, 11.772, 0.0], [0.0, 0.0, 11.772]], "sites_fractional": [["O", 0.2427, 0.7299, 0.1497], ["O", 0.4059, 0.6177, 0.9077], ["O", 0.9859, 0.4036, 0.9793], ["O", 0.2633, 0.2501, 0.5886], ["O", 0.8873, 0.2206, 0.8894], ["O", 0.3157, 0.9203, 0.5229], ["O", 0.4248, 0.2087, 0.9715], ["Si", 0.0756, 0.9367, 0.9408], ["Si", 0.9352, 0.847, 0.3043], ["O", 0.0864, 0.3691, 0.555], ["Si", 0.8939, 0.5516, 0.4444], ["O", 0.8683, 0.8225, 0.4232], ["O", 0.6151, 0.5125, 0.6492], ["Si", 0.2147, 0.862, 0.4461], ["Si", 0.3423, 0.5492, 0.6061], ["O", 0.8348, 0.5657, 0.0523], ["Si", 0.4591, 0.0896, 0.6983], ["O", 0.3395, 0.0336, 0.7361], ["O", 0.3029, 0.5696, 0.2901], ["O", 0.6798, 0.7306, 0.3396], ["Si", 0.9239, 0.2881, 0.0089], ["Si", 0.6794, 0.8885, 0.0527], ["Si", 0.4376, 0.495, 0.962], ["O", 0.8197, 0.648, 0.7557], ["O", 0.6777, 0.7925, 0.5613], ["O", 0.211, 0.5817, 0.5897], ["Si", 0.9616, 0.5373, 0.0089], ["O", 0.2088, 0.2346, 0.03], ["O", 0.6841, 0.9178, 0.9183], ["O", 0.0336, 0.6806, 0.6885], ["Hf", 0.677, 0.6671, 0.6767], ["O", 0.8719, 0.5614, 0.3123], ["O", 0.5316, 0.4364, 0.8781], ["O", 0.7663, 0.1535, 0.2108], ["Si", 0.9599, 0.3833, 0.6054], ["O", 0.3353, 0.0988, 0.3883], ["Hf", 0.8033, 0.0414, 0.9076], ["O", 0.9178, 0.2639, 0.6603], ["O", 0.1327, 0.1962, 0.4201], ["Hf", 0.5695, 0.8473, 0.2649], ["O", 0.283, 0.7779, 0.3639], ["O", 0.3581, 0.8138, 0.8031], ["O", 0.4062, 0.643, 0.6788], ["Si", 0.9483, 0.6017, 0.7612], ["Si", 0.7534, 0.7531, 0.4545], ["Si", 0.4074, 0.0041, 0.4634], ["Hf", 0.5117, 0.0655, 0.9649], ["O", 0.548, 0.0676, 0.7988], ["O", 0.7214, 0.3132, 0.7576], ["O", 0.0188, 0.6004, 0.4794], ["Si", 0.1271, 0.1462, 0.0954], ["O", 0.1763, 0.1255, 0.221], ["Si", 0.3227, 0.703, 0.2559], ["Si", 0.3085, 0.2791, 0.9499], ["O", 0.1528, 0.9742, 0.3917], ["O", 0.4871, 0.4953, 0.0882], ["O", 0.9558, 0.4737, 0.7081], ["O", 0.4042, 0.5248, 0.4862], ["O", 0.7954, 0.6289, 0.509], ["O", 0.6736, 0.7678, 0.1141], ["O", 0.9901, 0.6005, 0.8902], ["O", 0.8904, 0.7673, 0.1985], ["Si", 0.184, 0.3021, 0.4873], ["Hf", 0.0772, 0.7348, 0.1434], ["O", 0.3632, 0.4303, 0.6834], ["O", 0.0492, 0.5764, 0.1052], ["O", 0.482, 0.0625, 0.5665], ["O", 0.2596, 0.3808, 0.4042], ["O", 0.9198, 0.9831, 0.2719], ["O", 0.6752, 0.1487, 0.0039], ["Hf", 0.7704, 0.6311, 0.1931], ["Si", 0.5517, 0.4326, 0.1933], ["O", 0.3716, 0.9771, 0.9483], ["O", 0.4537, 0.2373, 0.699], ["O", 0.9993, 0.2012, 0.0845], ["O", 0.326, 0.4143, 0.9653], ["O", 0.7873, 0.0989, 0.7515], ["O", 0.7927, 0.9682, 0.0888], ["Si", 0.8289, 0.2286, 0.7576], ["O", 0.9542, 0.9801, 0.8931], ["O", 0.8812, 0.4252, 0.5005], ["Si", 0.3244, 0.2977, 0.6981], ["O", 0.5702, 0.7229, 0.7929], ["Si", 0.7066, 0.2322, 0.1137], ["O", 0.5987, 0.3051, 0.1564], ["O", 0.5627, 0.9508, 0.1001], ["O", 0.2659, 0.2677, 0.8164], ["O", 0.1356, 0.79, 0.5313], ["O", 0.4604, 0.4117, 0.2965], ["Si", 0.7962, 0.0198, 0.2229], ["Si", 0.3577, 0.4712, 0.3661], ["Si", 0.1003, 0.6644, 0.57], ["Si", 0.3079, 0.9377, 0.8336], ["O", 0.453, 0.7312, 0.2305], ["Hf", 0.5741, 0.3807, 0.7327], ["O", 0.1228, 0.0254, 0.0348], ["O", 0.1714, 0.9321, 0.8416], ["O", 0.806, 0.3167, 0.0715], ["O", 0.6538, 0.5137, 0.2267], ["O", 0.4874, 0.9355, 0.3782], ["Si", 0.4354, 0.7016, 0.8011], ["O", 0.0576, 0.8178, 0.0025], ["Si", 0.2004, 0.0963, 0.353], ["O", 0.065, 0.8051, 0.3014], ["O", 0.7012, 0.9549, 0.291]]}, "structure_after_r2scan": {"lattice_angstrom": [[11.868, 0.256, 0.182], [0.256, 11.796, 0.175], [0.182, 0.175, 11.795]], "sites_fractional": [["O", 0.2451, 0.7321, 0.1489], ["O", 0.3963, 0.6113, 0.9005], ["O", 0.9854, 0.4022, 0.9788], ["O", 0.2712, 0.2521, 0.5903], ["O", 0.8873, 0.224, 0.8895], ["O", 0.3094, 0.9194, 0.5257], ["O", 0.4264, 0.2004, 0.9669], ["Si", 0.0814, 0.9424, 0.9519], ["Si", 0.9326, 0.8424, 0.3003], ["O", 0.0945, 0.3752, 0.5619], ["Si", 0.8974, 0.5525, 0.4485], ["O", 0.863, 0.8182, 0.4196], ["O", 0.6139, 0.5149, 0.6496], ["Si", 0.2126, 0.8663, 0.4479], ["Si", 0.3411, 0.5508, 0.605], ["O", 0.8425, 0.5655, 0.0589], ["Si", 0.4615, 0.088, 0.6934], ["O", 0.3422, 0.0388, 0.7372], ["O", 0.3014, 0.5779, 0.2971], ["O", 0.6787, 0.727, 0.3425], ["Si", 0.9221, 0.2888, 0.0066], ["Si", 0.6816, 0.8873, 0.0544], ["Si", 0.4334, 0.4901, 0.9598], ["O", 0.8148, 0.6461, 0.7583], ["O", 0.6716, 0.7936, 0.5605], ["O", 0.2094, 0.5814, 0.5878], ["Si", 0.9678, 0.5364, 0.0092], ["O", 0.2091, 0.228, 0.0278], ["O", 0.6862, 0.9228, 0.9202], ["O", 0.0255, 0.6797, 0.6836], ["Hf", 0.676, 0.6651, 0.6763], ["O", 0.8718, 0.5571, 0.3176], ["O", 0.527, 0.4277, 0.8747], ["O", 0.7565, 0.1498, 0.2058], ["Si", 0.9675, 0.385, 0.6126], ["O", 0.3305, 0.0963, 0.3869], ["Hf", 0.8057, 0.0438, 0.9105], ["O", 0.9285, 0.264, 0.6647], ["O", 0.1362, 0.2039, 0.4282], ["Hf", 0.5663, 0.8441, 0.2654], ["O", 0.2828, 0.7887, 0.3598], ["O", 0.3527, 0.8147, 0.7994], ["O", 0.3985, 0.6451, 0.6742], ["Si", 0.9449, 0.6014, 0.7624], ["Si", 0.7496, 0.7531, 0.4544], ["Si", 0.4018, 0.0008, 0.4646], ["Hf", 0.5161, 0.0566, 0.9574], ["O", 0.5513, 0.0597, 0.7897], ["O", 0.7231, 0.3133, 0.7522], ["O", 0.0191, 0.6033, 0.4769], ["Si", 0.1259, 0.146, 0.0989], ["O", 0.1698, 0.1342, 0.2264], ["Si", 0.3233, 0.709, 0.2557], ["Si", 0.3104, 0.2756, 0.9505], ["O", 0.1473, 0.9801, 0.3955], ["O", 0.4846, 0.5004, 0.0828], ["O", 0.9574, 0.4726, 0.7149], ["O", 0.4052, 0.524, 0.4856], ["O", 0.7956, 0.6295, 0.5131], ["O", 0.6785, 0.7657, 0.1159], ["O", 0.9891, 0.6026, 0.8888], ["O", 0.8929, 0.7611, 0.1992], ["Si", 0.1906, 0.3056, 0.491], ["Hf", 0.0813, 0.7285, 0.1431], ["O", 0.3659, 0.4307, 0.6824], ["O", 0.0575, 0.5722, 0.0989], ["O", 0.4768, 0.0582, 0.5613], ["O", 0.2649, 0.3833, 0.4051], ["O", 0.911, 0.9788, 0.268], ["O", 0.6753, 0.1506, 0.999], ["Hf", 0.7723, 0.6274, 0.1973], ["Si", 0.5513, 0.4377, 0.1874], ["O", 0.3811, 0.9704, 0.945], ["O", 0.4589, 0.2354, 0.6937], ["O", 0.9979, 0.2008, 0.0834], ["O", 0.3271, 0.4081, 0.9733], ["O", 0.7969, 0.1012, 0.7539], ["O", 0.7895, 0.9647, 0.0892], ["Si", 0.8341, 0.2302, 0.7583], ["O", 0.9606, 0.9901, 0.9074], ["O", 0.889, 0.4274, 0.5088], ["Si", 0.3298, 0.2988, 0.6972], ["O", 0.5614, 0.7175, 0.7887], ["Si", 0.7019, 0.2324, 0.1068], ["O", 0.5949, 0.309, 0.1501], ["O", 0.5623, 0.9492, 0.1012], ["O", 0.2713, 0.2723, 0.8176], ["O", 0.1318, 0.7896, 0.5276], ["O", 0.463, 0.4177, 0.2948], ["Si", 0.7878, 0.0158, 0.2214], ["Si", 0.3594, 0.4748, 0.3677], ["Si", 0.0969, 0.6643, 0.5663], ["Si", 0.3117, 0.941, 0.8347], ["O", 0.4536, 0.7325, 0.2298], ["Hf", 0.5738, 0.3793, 0.7281], ["O", 0.1257, 0.021, 0.0504], ["O", 0.1766, 0.946, 0.8507], ["O", 0.8016, 0.3155, 0.068], ["O", 0.6526, 0.5147, 0.2172], ["O", 0.4824, 0.9288, 0.3802], ["Si", 0.4277, 0.6987, 0.7956], ["O", 0.0646, 0.8181, 0.0048], ["Si", 0.1963, 0.1011, 0.3568], ["O", 0.064, 0.8056, 0.2964], ["O", 0.6934, 0.9507, 0.2897]]}, "run_times": ["r²SCAN and HSE06 on the channel's crystal in our DFT code (8 atoms): 26 s on 16 vCPUs (Intel Xeon).", "melt, quench and vibrations of the glass with PET-MAD, 6 runs (105 atoms): 878 to 936 s each on 4 vCPUs (Intel Xeon).", "r²SCAN relaxation of the glass in our DFT code, 6 runs (105 atoms): 92 to 231 s each on 16 vCPUs (AMD EPYC, Intel Xeon).", "levels of the glass in our DFT code, once with HSE06 and twice with dielectric-dependent PBE0, 6 runs (105 atoms): 227 to 608 s each on 16 vCPUs (AMD EPYC, Intel Xeon).", "melt and quench of the insulator on the channel with PET-MAD, 10 runs (224 atoms): 897 to 1,647 s each on 16 vCPUs (AMD EPYC).", "r²SCAN relaxation of the stack in our DFT code, 10 runs (224 atoms): 97 to 243 s each on 16 vCPUs (AMD EPYC, Intel Xeon)."]}